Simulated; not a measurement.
{"material": "amorphous SiO₂/largely crystalline HfO₂ with an oxide layer of 75% Ac and 25% Sr", "family": "dipole layers between amorphous silica and largely crystalline hafnia", "design": {"dopant": "Ac", "codopant": "Sr", "share": 25}, "added_cations_1e14_per_cm2": {"Ac": 5.44, "Sr": 1.81}, "method": "Learned potentials made this structure. NEP89 quenched the two films, and PET-MAD relaxed them, and then, with every mass set to 25 u, melted the middle of the stack at 5000 K, held it at 3200 K for 4.5 ps, cooled it to 1400 K in 9 ps and then to 100 K, and relaxed it. r²SCAN at 500 eV (PAW, Γ point, dipole correction) then relaxed it for up to 12 steps, towards 0.12 eV/Å. Atoms tagged 0 stayed where the potentials put them, and those tagged 2 moved as one body. The undoped stacks' and crystalline oxides' values were calculated beforehand in the DFT code, with the same PAW files. A threshold shift is the vacuum step of a blank, which is the same stack with a layer of HfO₂, less this stack's.", "check_against_measurements": "This method missed its check: for six elements, differences between mean shifts were 0.32 V off, where 0.25 was allowed and predicting no change gives 0.44. That supports a large change's direction, and not its size. The other quantities are unchecked. No measured shift was compared for Ac. Measured with Sr alone, in other stacks: the most negative of five caps of unknown dose (Kirsch et al., Applied Physics Letters, 2008), whose shifts were 0.25 to 0.6 V in size (Sivasubramani et al., VLSI Symposium 2007).", "limits": "There is no silicon channel, gate metal or fixed charge, and the layer was put at the interface by hand. The potentials have no explicit long-range electrostatics. PET-MAD's energies favour large dipoles more than r²SCAN's do, so it probably exaggerates differences between layers. The slab's free faces can set its gap. The melt's height is fixed by an assumed volume for each oxide, which the added thickness mostly repeats.", "note": "This is one small glass. Its step scatters from glass to glass by 0.6 to 1.2 V, depending on the layer, so only the mean of many is a prediction. A state's shares are as the DFT code divides it among the atoms, and another division would give other shares.", "zero_of_the_shifts": "The blank only adds HfO₂ to HfO₂, which should shift nothing, yet its vacuum step lies 0.26 ± 0.05 V from that of the stack with no layer, for an unknown cause. So the zero of these shifts is unsure by about that much, and those from the blank were mostly more negative than the measured ones.", "threshold_shift_of_all_cells_V": {"mean": -0.721, "standard_error": 0.079, "cells": 128, "mean_from_the_stack_with_no_layer": -0.456}, "r2SCAN": {"vacuum_step_hafnia_less_silica_eV": -0.341, "slab_gap_eV": 4.064, "highest_filled_state_shares": {"Si": 0.0, "O": 0.89, "Hf": 0.03, "Ac": 0.08, "Sr": 0.0}, "lowest_empty_state_shares": {"Si": 0.11, "O": 0.66, "Hf": 0.01, "Ac": 0.07, "Sr": 0.15}, "threshold_shift_V": -2.061, "largest_force_left_eV_per_angstrom": 0.111, "dopants": {"Ac": {"effective_coordination_number": 6.09, "oxygen_bond_angstrom": 2.563, "share_of_its_oxygens_on_Si": 0.39, "share_of_its_oxygens_on_Hf": 0.57}, "Sr": {"effective_coordination_number": 4.38, "oxygen_bond_angstrom": 2.547, "share_of_its_oxygens_on_Si": 1.0, "share_of_its_oxygens_on_Hf": 0.0}}, "Si_O_Si_bridges": 43, "oxygens_on_one_Si": 10, "O_O_bonds": 0}, "structure_from_the_learned_potentials": {"cell_angstrom": [10.5, 10.5, 30.0], "elements": "Si O O O O O Si Si Si O O Si O O O O Si O Si O O Si Si O O O Si O O Si O O Si Si O Si O Si O O Si Si Si O O O O O Si O O O O O O O O O Si O O O Si O Si O Si O O O Si O Hf Hf Hf O O O O O O O O O O O O Hf Hf Hf O O Hf Hf Hf O Hf Hf O Hf Hf O O O O O Hf O O O Hf Hf O Hf O O O Hf O Hf O O O O O O O O Hf O O O O O O Hf Hf Hf O Hf O O O O O Ac Ac Sr O Ac O O O O O Ac Sr O O Ac Ac O O", "tags": "1110001011101001010110000001010001111000110010010101001010110110100101012222112221122111111211222121212111221111211122122111122222122121222111221111111111111111111", "positions_angstrom": [[9.622, 5.235, 11.464], [8.974, 5.111, 9.972], [4.218, 0.6, 10.028], [1.648, 9.165, 5.745], [3.771, 7.743, 5.367], [7.476, 1.032, 6.008], [9.833, 0.98, 14.292], [8.667, 5.42, 8.422], [6.519, 7.454, 12.917], [10.207, 1.138, 12.699], [3.474, 5.365, 11.166], [5.131, 8.196, 6.154], [0.442, 0.106, 15.068], [7.151, 5.95, 8.302], [3.136, 3.356, 7.311], [10.402, 9.131, 12.192], [9.757, 3.975, 6.399], [5.556, 8.376, 13.905], [4.71, 3.02, 7.283], [4.206, 1.5, 12.62], [1.934, 4.22, 9.525], [0.182, 9.459, 6.361], [2.316, 7.725, 6.064], [6.136, 0.165, 8.031], [9.752, 8.157, 6.024], [8.655, 4.036, 7.588], [6.038, 0.501, 6.471], [2.029, 0.202, 11.61], [9.465, 2.635, 5.594], [2.133, 4.442, 11.1], [4.958, 1.707, 6.345], [1.26, 6.576, 5.644], [10.224, 6.617, 6.209], [3.617, 0.431, 11.526], [9.862, 2.502, 14.868], [3.633, 2.958, 13.234], [6.981, 6.232, 13.779], [5.891, 5.716, 7.313], [1.317, 1.88, 8.612], [0.708, 3.971, 7.116], [5.611, 1.196, 9.317], [4.014, 6.852, 11.386], [0.189, 0.71, 8.771], [9.818, 6.382, 7.78], [9.724, 0.922, 17.423], [0.458, 9.828, 7.937], [9.933, 0.17, 5.646], [6.639, 1.505, 10.507], [9.016, 1.282, 6.362], [8.751, 4.276, 12.388], [6.062, 6.858, 6.139], [10.309, 0.381, 10.272], [9.345, 1.273, 7.982], [4.539, 5.926, 8.204], [3.632, 7.672, 10.05], [2.402, 7.455, 7.674], [6.701, 0.282, 17.392], [9.585, 5.311, 5.471], [0.416, 0.088, 11.726], [2.479, 3.202, 12.051], [4.741, 8.423, 7.725], [3.097, 9.229, 14.649], [9.322, 8.104, 12.806], [5.104, 2.772, 8.827], [3.983, 8.713, 13.488], [5.697, 9.625, 5.648], [1.774, 3.389, 8.181], [0.733, 5.064, 11.588], [5.662, 4.224, 6.713], [9.432, 6.764, 11.929], [3.788, 7.325, 8.481], [3.371, 7.361, 12.784], [4.474, 4.568, 24.193], [7.975, 9.82, 24.211], [6.224, 1.903, 23.096], [7.974, 0.788, 22.818], [1.148, 7.03, 18.787], [7.926, 2.347, 18.98], [6.226, 8.526, 24.58], [4.476, 3.314, 22.608], [7.978, 8.569, 22.626], [4.794, 10.168, 19.704], [4.507, 2.133, 18.9], [6.222, 5.715, 24.625], [6.221, 0.469, 24.632], [9.968, 4.586, 20.201], [6.152, 4.74, 20.373], [2.901, 5.816, 18.373], [4.296, 8.419, 20.537], [6.232, 6.229, 18.719], [6.23, 7.598, 20.898], [4.474, 0.787, 22.811], [10.008, 5.502, 18.22], [1.163, 3.467, 20.38], [4.474, 9.822, 24.208], [0.974, 0.788, 22.812], [0.974, 4.569, 24.198], [8.039, 3.757, 20.425], [4.477, 8.567, 22.624], [6.245, 0.943, 19.217], [7.973, 4.567, 24.196], [2.395, 0.173, 17.451], [2.724, 0.472, 24.629], [4.364, 7.261, 18.933], [10.092, 9.479, 19.699], [2.72, 7.235, 21.055], [2.726, 7.157, 23.105], [9.721, 3.276, 24.571], [8.288, 0.451, 14.478], [6.992, 4.094, 15.44], [4.563, 3.481, 20.482], [0.966, 8.155, 20.455], [9.727, 8.528, 24.581], [8.123, 8.529, 20.486], [9.7, 2.185, 20.969], [9.74, 4.106, 16.851], [7.975, 6.043, 22.813], [9.724, 1.906, 23.1], [6.22, 2.179, 20.966], [9.726, 7.159, 23.106], [2.726, 5.716, 24.626], [2.902, 4.608, 20.292], [7.788, 10.455, 20.104], [9.667, 7.303, 21.0], [1.066, 1.806, 19.161], [2.726, 3.276, 24.564], [0.97, 3.315, 22.614], [9.726, 0.471, 24.633], [2.724, 1.905, 23.094], [7.974, 3.316, 22.611], [8.02, 5.175, 18.785], [9.724, 5.716, 24.626], [0.976, 6.04, 22.812], [9.63, 6.94, 16.855], [0.975, 8.566, 22.624], [9.597, 0.895, 19.376], [0.974, 9.822, 24.207], [6.225, 7.158, 23.104], [6.223, 3.274, 24.565], [2.936, 0.747, 19.275], [2.825, 2.089, 20.967], [2.418, 9.588, 20.231], [4.476, 6.041, 22.807], [2.724, 8.528, 24.578], [3.029, 2.978, 14.715], [1.483, 8.693, 16.301], [7.831, 8.606, 16.477], [6.752, 0.336, 12.592], [6.363, 6.757, 16.732], [7.87, 2.226, 16.486], [7.704, 8.527, 12.464], [7.556, 7.91, 18.716], [4.906, 3.939, 13.115], [5.651, 6.886, 11.616], [9.452, 7.844, 14.365], [1.242, 2.292, 16.528], [6.484, 4.06, 11.273], [4.722, 4.891, 17.967], [1.371, 4.378, 18.322], [8.982, 5.17, 14.793], [4.981, 5.266, 15.431], [2.786, 6.458, 16.507], [4.358, 9.615, 12.153]]}, "structure_after_r2SCAN": {"cell_angstrom": [10.5, 10.5, 30.0], "elements": "Si O O O O O Si Si Si O O Si O O O O Si O Si O O Si Si O O O Si O O Si O O Si Si O Si O Si O O Si Si Si O O O O O Si O O O O O O O O O Si O O O Si O Si O Si O O O Si O Hf Hf Hf O O O O O O O O O O O O Hf Hf Hf O O Hf Hf Hf O Hf Hf O Hf Hf O O O O O Hf O O O Hf Hf O Hf O O O Hf O Hf O O O O O O O O Hf O O O O O O Hf Hf Hf O Hf O O O O O Ac Ac Sr O Ac O O O O O Ac Sr O O Ac Ac O O", "tags": "1110001011101001010110000001010001111000110010010101001010110110100101012222112221122111111211222121212111221111211122122111122222122121222111221111111111111111111", "positions_angstrom": [[9.738, 5.184, 11.431], [9.02, 5.069, 9.952], [4.271, 0.559, 10.032], [1.648, 9.165, 5.745], [3.771, 7.743, 5.367], [7.476, 1.032, 6.008], [10.071, 0.748, 14.395], [8.667, 5.42, 8.422], [6.581, 7.349, 12.74], [10.411, 0.945, 12.791], [3.545, 5.362, 11.101], [5.131, 8.196, 6.154], [0.558, -0.27, 15.153], [7.151, 5.95, 8.302], [3.136, 3.356, 7.311], [10.433, 8.991, 12.056], [9.757, 3.975, 6.399], [5.63, 8.064, 13.877], [4.71, 3.02, 7.283], [4.217, 1.475, 12.603], [1.952, 4.209, 9.515], [0.182, 9.459, 6.361], [2.316, 7.725, 6.064], [6.136, 0.165, 8.031], [9.752, 8.157, 6.024], [8.655, 4.036, 7.588], [6.038, 0.501, 6.471], [2.15, -0.012, 11.588], [9.465, 2.635, 5.594], [2.206, 4.454, 11.081], [4.958, 1.707, 6.345], [1.26, 6.576, 5.644], [10.224, 6.617, 6.209], [3.724, 0.342, 11.545], [10.209, 2.261, 14.963], [3.693, 2.943, 13.198], [7.091, 5.988, 13.338], [5.891, 5.716, 7.313], [1.317, 1.88, 8.612], [0.708, 3.971, 7.116], [5.64, 1.209, 9.342], [4.021, 6.866, 11.328], [0.189, 0.71, 8.771], [9.818, 6.382, 7.78], [10.119, 0.814, 17.509], [0.458, 9.828, 7.937], [9.933, 0.17, 5.646], [6.683, 1.49, 10.517], [9.016, 1.282, 6.362], [9.018, 4.138, 12.371], [6.062, 6.858, 6.139], [10.401, 0.395, 10.293], [9.345, 1.273, 7.982], [4.539, 5.926, 8.204], [3.565, 7.7, 10.022], [2.402, 7.455, 7.674], [7.132, 0.301, 17.484], [9.585, 5.311, 5.471], [0.532, -0.048, 11.714], [2.51, 3.226, 12.054], [4.741, 8.423, 7.725], [3.362, 9.229, 14.688], [9.297, 8.049, 12.7], [5.104, 2.772, 8.827], [4.129, 8.644, 13.484], [5.697, 9.625, 5.648], [1.774, 3.389, 8.181], [0.854, 5.189, 11.53], [5.662, 4.224, 6.713], [9.407, 6.69, 11.869], [3.788, 7.325, 8.481], [3.378, 7.398, 12.711], [5.019, 4.6, 24.248], [8.519, 9.853, 24.266], [6.768, 1.936, 23.151], [8.519, 0.821, 22.873], [1.721, 6.994, 18.85], [8.452, 2.317, 19.051], [6.77, 8.559, 24.635], [5.02, 3.348, 22.663], [8.522, 8.602, 22.68], [5.311, 10.132, 19.773], [5.056, 2.126, 18.992], [6.766, 5.748, 24.68], [6.765, 0.502, 24.687], [10.507, 4.581, 20.181], [6.675, 4.713, 20.285], [3.453, 5.769, 18.396], [4.866, 8.358, 20.567], [6.805, 6.12, 18.49], [6.769, 7.649, 21.044], [5.019, 0.82, 22.866], [10.552, 5.495, 18.167], [1.676, 3.448, 20.402], [5.018, 9.855, 24.263], [1.518, 0.822, 22.866], [1.518, 4.602, 24.253], [8.575, 3.753, 20.44], [5.021, 8.6, 22.679], [6.764, 0.906, 19.317], [8.517, 4.6, 24.251], [2.928, 0.272, 17.5], [3.268, 0.505, 24.684], [4.976, 7.156, 18.981], [10.626, 9.441, 19.742], [3.271, 7.227, 21.114], [3.27, 7.19, 23.16], [10.265, 3.308, 24.626], [8.482, 0.325, 14.557], [7.258, 3.948, 15.26], [5.108, 3.466, 20.554], [1.504, 8.126, 20.505], [10.272, 8.561, 24.636], [8.621, 8.473, 20.52], [10.231, 2.205, 21.027], [10.196, 4.17, 16.754], [8.519, 6.076, 22.868], [10.268, 1.939, 23.155], [6.768, 2.194, 21.044], [10.27, 7.192, 23.161], [3.27, 5.749, 24.681], [3.441, 4.578, 20.272], [8.311, 10.405, 20.179], [10.194, 7.288, 21.055], [1.556, 1.783, 19.219], [3.27, 3.309, 24.618], [1.514, 3.348, 22.669], [10.27, 0.504, 24.688], [3.269, 1.938, 23.149], [8.518, 3.349, 22.666], [8.578, 5.109, 18.737], [10.268, 5.749, 24.681], [1.52, 6.073, 22.867], [10.275, 7.041, 16.879], [1.519, 8.599, 22.679], [10.107, 0.858, 19.449], [1.518, 9.855, 24.262], [6.769, 7.191, 23.159], [6.767, 3.307, 24.62], [3.465, 0.738, 19.325], [3.34, 2.087, 21.023], [2.944, 9.531, 20.19], [5.02, 6.074, 22.862], [3.269, 8.561, 24.633], [3.152, 2.964, 14.698], [1.946, 8.655, 16.551], [8.45, 8.778, 16.524], [6.925, 0.402, 12.667], [7.09, 6.59, 16.539], [8.266, 2.26, 16.544], [7.704, 8.504, 12.319], [7.996, 7.844, 18.754], [4.956, 3.923, 13.063], [5.654, 6.932, 11.433], [9.329, 7.793, 14.262], [1.596, 2.278, 16.566], [6.696, 4.131, 11.492], [5.221, 4.862, 17.817], [1.879, 4.339, 18.293], [9.138, 5.272, 14.784], [5.28, 5.259, 15.322], [3.278, 6.456, 16.55], [4.58, 9.601, 12.202]]}, "run_times": ["melt and quench of 2 cells with the learned potential PET-MAD, 64 runs (163 atoms): 2,123 to 6,211 s each on 4 vCPUs (AMD EPYC, Intel Xeon).", "r²SCAN relaxation, 128 runs (163 atoms): 343 to 2,501 s each on 16 vCPUs (AMD EPYC, Intel Xeon).", "HSE06 single point, 4 runs (163 atoms): 776 to 2,224 s each on 16 vCPUs (AMD EPYC, Intel Xeon)."]}